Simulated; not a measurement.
{"layers_of": "hfac", "formula": "C5HO2F6", "series": "Only the coverage changes.", "abbreviations": {"hfac": "hexafluoroacetylacetonate, C5HO2F6"}, "face": "θ-CuAl₂(101)", "about": "Part of a network of reactions for the thermal atomic layer deposition of CuAl2 on itself. The slab was cut from the crystal at rev-vdW-DF2's lattice (a = 6.044, c = 4.870 Å), and is 6.3 Å thick, with its lowest 42% of atoms held and Al and Cu outermost. In rev-vdW-DF2 its surface energy is 20% above that of the lowest face that was tried, (001), at chemical potentials midway between those of the film's equilibria with its two neighbouring solids. In rev-vdW-DF2's tests of this slab with Cl, CO and an adatom, a finer k-mesh than the energies' moved an energy of adsorption by up to 0.03 eV (2.5%), a wider cell (where the site was the same) by 0.01 eV (1.1%), and more held layers by 0.11 eV (10.4%), where the percentages are of those energies' mean size. By rev-vdW-DF2's static energies this ending would take up more Al even at the film's Al-poor limit, so a lone fragment here binds to a face that would probably be partly covered. The film is taken to be this form of the crystal, though it may grow in another, or be amorphous.", "method": "Plane-wave PAW DFT in our DFT code. rev-vdW-DF2 made the structures and vibrations, from starts that learned potentials proposed, and r²SCAN+rVV10, optB88-vdW and RPBE are single points on those structures. optB88-vdW is close kin to rev-vdW-DF2, so their agreement shows little. RPBE has no dispersion, so it binds large fragments too weakly, to the slab and to each other. A star marks what is adsorbed. Energies are electronic, with no zero-point energy unless they say so. PET-MAD ran with D3 dispersion. The slab is Al64Cu32, with its lowest 40 atoms held, in a cell of 1.88 nm² by 25 Å, with a dipole correction. Its k-mesh is 2×2 shifted for structures and 2×2 shifted for energies, which are extrapolated from a Gaussian smearing of 0.2 eV. Each energy had a search for lower electronic states. rev-vdW-DF2's also tested for a magnet, and the other methods have spin only where it found one. Each layer is the lowest that was found with every copy whole and touching the slab, and with no atom of the slab over about 1.8 Å from its site. It has to repeat with the cell, so an order that doesn't fit is missed. Copies may not come within bonding distance, of about 1.25 single bonds, except by metal, Si or B atoms, or as bare P. Nothing here tests a layer against breaking up, or against a compound of the film. The cell holds only a few copies, and some counts can't pack evenly in it. So where the binding jumps, and by how much, depends on the cell as well as on the ligand. ", "known_errors": ["Against 9 binding energies of H, O and small molecules on Ru, Rh and Ir, derived from measurements, the mean absolute error was 0.33 eV (29% of the mean size) in rev-vdW-DF2, 0.49 (43%) in r²SCAN+rVV10, 0.33 (29%) in optB88-vdW and 0.29 (25%) in RPBE. In rev-vdW-DF2, all of them were too strong. RPBE's error is mostly that of NH₃ and two alkanes, which it binds too weakly or not at all. In rev-vdW-DF2, 7 differences between them of over 0.2 eV (0.61 on average) were 25% off, and 100% had the right sign. So rev-vdW-DF2 missed our pass mark (0.2 eV and 25%, with differences under 50% off and 85% right in sign). Trends between faces are barely tested. No measured case had a halogen, a precursor or a large ligand, or was on Mo or a compound.", "Against the 7 densest layers seen in vacuum on Ru and Rh, the mean absolute error was 0.10 of a layer (17% of the mean size) in rev-vdW-DF2, 0.14 (23%) in r²SCAN+rVV10, 0.10 (17%) in optB88-vdW and 0.08 (14%) in RPBE. Ours end where one more molecule binds by under 30 kT, partly at assumed temperatures, and Cl's and Br's were 56% and 31% too dense in rev-vdW-DF2, though slow sticking may limit the measured ones. Against 2 measured falls of binding with coverage on Ru, the mean absolute error was 0.18 eV (41% of the mean size) in rev-vdW-DF2, 0.15 (34%) in r²SCAN+rVV10, 0.18 (40%) in optB88-vdW and 0.07 (16%) in RPBE. So rev-vdW-DF2 met our pass mark (20% in the layers, and 0.2 eV and 50% in the falls). No measured case was of a large ligand, or on Mo or a compound.", "For 42 random fragments and faces, a search twice as long from another seed differed by 0.010 eV a copy on average over 216 counts (4% of their mean change with coverage), and 0.24 at worst, where no atom of the slab had moved by over 0.8 Å. Where one had, it was 0.037 eV a copy on average over 69 counts (11% of their mean change with coverage), and 0.23 at worst.", "In 54 random cases with no spin in the narrower cells, VASP's r²SCAN+rVV10 gave the changes in a copy's mean energy with coverage within 0.011 eV of this program's on average (2.4% of their mean size), and 0.05 eV at worst."], "search": "At each count the learned potential PET-MAD began 64 to 96 relaxations, of ordered and random arrangements and of changes to the lowest. Another learned potential also ranked the lowest, with short anneals. DFT relaxed up to 5 of each count, and a lower one may exist.", "reaction": "2 H2O(g) + 5 CH4(g) + 6 HF(g) → hfac* + 14.5 H2(g)", "how_to_read": "A further copy's energy is the mean for those added since the row before. Structures have z from the clean slab's highest atom, and leave out H. Distances between copies leave out H.", "clean_face_in_rev-vdW-DF2": {"sides_Å": [[14.37, 0.0], [-5.98, 13.06]], "repeats_of_its_smallest_cell": 8, "work_function_eV": 4.58, "highest_atoms_Å": "Cu 2.75 9.89 -2.20; Cu 7.83 6.63 -2.20; Cu -1.90 8.26 -2.20; Cu 3.19 4.99 -2.20; Cu 8.27 1.73 -2.20; Cu -1.45 3.36 -2.20; Cu 3.63 0.10 -2.20; Cu 7.39 11.52 -2.20; Al 0.19 9.69 -1.84; Al 5.28 6.42 -1.84; Al 9.92 8.06 -1.84; Al 0.64 4.79 -1.84; Al 5.72 1.52 -1.84; Al 10.36 3.16 -1.84; Al -4.89 12.96 -1.84; Al 4.83 11.32 -1.84; Al 4.44 8.74 -0.70; Al 9.52 5.48 -0.70; Al -0.21 7.11 -0.70; Al 4.88 3.85 -0.70; Al 9.97 0.58 -0.70; Al 0.24 2.21 -0.70; Al -0.65 12.01 -0.70; Al 9.07 10.38 -0.70; Cu 1.90 8.51 -0.32; Cu 6.99 5.24 -0.32; Cu -2.74 6.88 -0.32; Cu 2.35 3.61 -0.32; Cu 7.43 0.34 -0.32; Cu 12.07 1.98 -0.32; Cu -3.19 11.78 -0.32; Cu 6.54 10.14 -0.32; Al 6.97 7.75 0.00; Al 12.05 4.49 0.00; Al 2.32 6.12 0.00; Al 7.41 2.85 0.00; Al 6.52 12.65 0.00; Al 2.78 1.22 0.00; Al 1.88 11.02 0.00; Al -2.76 9.39 0.00"}, "layers": [{"copies": 1, "per_nm²": 0.5, "each_further_copy_eV": {"rev-vdW-DF2": 7.54, "r²SCAN+rVV10": 8.07, "optB88-vdW": 7.05, "RPBE": 10.99, "range": "3.94 eV, 47% of their mean size (1.02 eV without RPBE)", "signs": "agree"}, "in_rev-vdW-DF2": {"copies_by_their_bonds": {"C to 1 Al; C to 1 Cu; F to 1 Al; O to 1 Al; O to 2 Al": 1}, "bonds_to_the_slab_Å": {"C–Al": "2.08", "C–Cu": "2.13", "F–Al": "2.28", "O–Al": "1.87 to 1.93"}, "mean_bader_charge_e": -2.64, "work_function_eV": 4.76, "largest_move_of_a_slab_atom_Å": 0.81, "structure_Å": "O 4.85 7.32 -0.06; C 5.87 7.38 1.01; C 6.45 6.09 1.49; C 7.79 6.24 1.88; O 8.53 7.26 1.50; C 8.44 5.32 2.90; F 9.68 4.92 2.52; F 8.58 5.99 4.07; F 7.71 4.22 3.14; C 5.18 8.03 2.19; F 6.04 8.45 3.12; F 4.45 9.18 1.77; F 4.25 7.26 2.80"}}, {"copies": 2, "per_nm²": 1.1, "mean_of_all_copies_eV": {"rev-vdW-DF2": 7.57, "r²SCAN+rVV10": 8.09, "optB88-vdW": 7.08, "RPBE": 10.89}, "in_rev-vdW-DF2": {"copies_by_their_bonds": {"C to 1 Cu; O to 1 Al (×2)": 1, "C to 1 Al; C to 1 Cu; F to 1 Al; O to 1 Al; O to 3 Al": 1}, "bonds_to_the_slab_Å": {"C–Al": "2.09", "C–Cu": "2.05 to 2.15", "F–Al": "2.22", "O–Al": "1.75 to 2.10"}, "to_the_nearest_other_copy_Å": "2.86", "mean_bader_charge_e": -2.36, "work_function_eV": 5.22, "largest_move_of_a_slab_atom_Å": 0.7, "structure_Å": "O -1.67 4.39 1.56; C -1.15 5.33 2.37; C -1.44 6.65 2.40; C -2.49 7.37 1.63; O -2.15 8.75 1.55; C -3.82 7.26 2.37; F -4.27 5.98 2.43; F -4.81 8.01 1.79; F -3.73 7.70 3.65; C -0.14 4.73 3.32; F 0.87 4.10 2.63; F -0.71 3.78 4.11; F 0.44 5.64 4.13; O -0.38 10.56 0.05; C 0.70 10.61 1.08; C 1.29 9.32 1.54; C 2.65 9.48 1.88; O 3.37 10.51 1.49; C 3.33 8.56 2.89; F 4.57 8.20 2.48; F 3.46 9.22 4.06; F 2.62 7.44 3.11; C 0.14 11.35 2.28; F 1.11 11.89 3.04; F -0.67 12.45 1.83; F -0.68 10.65 3.09"}}, {"copies": 3, "per_nm²": 1.6, "each_further_copy_eV": {"rev-vdW-DF2": 7.86, "r²SCAN+rVV10": 8.55, "optB88-vdW": 7.32, "RPBE": 10.63, "range": "3.31 eV, 39% of their mean size (1.23 eV without RPBE)", "signs": "agree"}, "mean_of_all_copies_eV": {"rev-vdW-DF2": 7.67, "r²SCAN+rVV10": 8.24, "optB88-vdW": 7.16, "RPBE": 10.8}, "in_rev-vdW-DF2": {"copies_by_their_bonds": {"C to 1 Cu; O to 1 Al (×2)": 1, "O to 1 Al (×2)": 1, "C to 1 Al; C to 1 Cu; F to 1 Al; O to 1 Al; O to 3 Al": 1}, "bonds_to_the_slab_Å": {"C–Al": "2.10", "C–Cu": "2.05 to 2.15", "F–Al": "2.27", "O–Al": "1.75 to 2.11"}, "to_the_nearest_other_copy_Å": "2.86", "mean_bader_charge_e": -1.98, "work_function_eV": 5.1, "largest_move_of_a_slab_atom_Å": 0.7, "structure_Å": "O -1.45 4.43 1.51; C -1.02 5.38 2.34; C -1.40 6.68 2.41; C -2.47 7.36 1.63; O -2.19 8.75 1.56; C -3.79 7.19 2.40; F -4.19 5.89 2.45; F -4.82 7.90 1.83; F -3.71 7.63 3.68; C 0.02 4.83 3.31; F 1.10 4.32 2.64; F -0.50 3.81 4.04; F 0.48 5.75 4.17; O 8.97 2.63 1.49; C 8.83 2.41 2.75; C 7.63 2.42 3.46; C 6.42 2.53 2.79; O 6.28 2.60 1.51; C 5.10 2.62 3.56; F 5.27 2.46 4.89; F 4.23 1.67 3.13; F 4.52 3.82 3.35; C 10.14 2.05 3.46; F 10.50 0.78 3.09; F 11.13 2.88 3.11; F 10.02 2.07 4.80; O -0.37 10.53 0.04; C 0.72 10.61 1.07; C 1.31 9.32 1.54; C 2.66 9.48 1.87; O 3.38 10.51 1.48; C 3.35 8.57 2.89; F 4.60 8.22 2.50; F 3.45 9.22 4.07; F 2.65 7.43 3.10; C 0.16 11.36 2.26; F 1.14 11.90 3.01; F -0.63 12.46 1.81; F -0.65 10.67 3.08"}}, {"copies": 4, "per_nm²": 2.1, "mean_of_all_copies_eV": {"rev-vdW-DF2": 7.72, "r²SCAN+rVV10": 8.23, "optB88-vdW": 7.19, "RPBE": 10.93}, "in_rev-vdW-DF2": {"copies_by_their_bonds": {"C to 1 Cu; O to 1 Al (×2)": 1, "O to 1 Al (×2)": 1, "C to 1 Al; O to 1 Al and 1 Cu (×2)": 1, "C to 1 Al; C to 1 Cu; F to 1 Al; O to 1 Al; O to 2 Al": 1}, "bonds_to_the_slab_Å": {"C–Al": "2.10 to 2.14", "C–Cu": "2.06 to 2.15", "F–Al": "2.22", "O–Al": "1.75 to 1.94", "O–Cu": "2.10 to 2.18"}, "to_the_nearest_other_copy_Å": "2.69 to 2.84", "mean_bader_charge_e": -2.03, "work_function_eV": 5.27, "largest_move_of_a_slab_atom_Å": 1.05, "structure_Å": "O -1.34 4.50 1.58; C -1.04 5.50 2.41; C -1.52 6.77 2.43; C -2.63 7.35 1.62; O -2.46 8.76 1.55; C -3.94 7.09 2.36; F -4.26 5.76 2.39; F -5.00 7.74 1.77; F -3.92 7.51 3.64; C 0.00 5.08 3.44; F 1.20 4.82 2.85; F -0.38 3.95 4.08; F 0.22 6.03 4.38; O 9.01 2.66 1.49; C 8.88 2.43 2.76; C 7.68 2.40 3.47; C 6.46 2.51 2.80; O 6.32 2.59 1.52; C 5.14 2.56 3.56; F 5.30 2.32 4.88; F 4.27 1.64 3.07; F 4.58 3.78 3.42; C 10.20 2.07 3.45; F 10.56 0.81 3.07; F 11.18 2.91 3.11; F 10.08 2.07 4.80; O 6.79 11.48 1.37; C 7.72 11.07 2.29; C 8.94 11.63 2.39; C 9.16 12.91 1.67; O 10.50 13.04 1.16; C 8.96 14.02 2.71; F 7.67 14.05 3.14; F 9.25 15.25 2.20; F 9.75 13.88 3.81; C 7.22 10.04 3.28; F 6.77 8.89 2.69; F 6.18 10.54 3.98; F 8.19 9.68 4.15; O -0.27 10.61 -0.11; C 0.76 10.70 0.95; C 1.27 9.40 1.48; C 2.61 9.48 1.86; O 3.42 10.45 1.47; C 3.20 8.51 2.89; F 4.30 7.87 2.41; F 3.56 9.19 3.99; F 2.31 7.57 3.24; C 0.12 11.48 2.08; F 1.03 12.04 2.89; F -0.65 12.56 1.54; F -0.76 10.81 2.84"}}, {"copies": 5, "per_nm²": 2.7, "mean_of_all_copies_eV": {"rev-vdW-DF2": 7.86, "r²SCAN+rVV10": 8.29, "optB88-vdW": 7.29, "RPBE": 11.26}, "in_rev-vdW-DF2": {"copies_by_their_bonds": {"C to 1 Al; O to 1 Al and 1 Cu (×2)": 2, "O to 1 Al (×2)": 1, "C to 1 Al; C to 1 Cu; F to 1 Al; O to 1 Al; O to 3 Al": 1, "C to 1 Cu; O to 1 Al (×2)": 1}, "bonds_to_the_slab_Å": {"C–Al": "2.06 to 2.14", "C–Cu": "2.04 to 2.17", "F–Al": "2.29", "O–Al": "1.74 to 2.08", "O–Cu": "2.09 to 2.19"}, "to_the_nearest_other_copy_Å": "2.58 to 2.81", "work_function_eV": 5.43, "largest_move_of_a_slab_atom_Å": 1.11, "structure_Å": "O 9.08 2.50 1.57; C 8.97 1.98 2.75; C 7.79 1.76 3.45; C 6.56 2.00 2.85; O 6.39 2.38 1.64; C 5.28 1.83 3.68; F 4.19 1.70 2.91; F 5.11 2.91 4.48; F 5.36 0.74 4.48; C 10.30 1.52 3.36; F 10.25 1.42 4.70; F 10.59 0.28 2.86; F 11.30 2.34 3.02; O -0.39 10.50 -0.11; C 0.64 10.63 0.96; C 1.23 9.39 1.55; C 2.50 9.72 2.08; O 3.28 10.63 1.56; C 2.98 9.20 3.44; F 1.97 8.61 4.12; F 3.99 8.31 3.32; F 3.42 10.23 4.18; C 0.00 11.44 2.07; F 0.94 11.98 2.87; F -0.72 12.53 1.52; F -0.88 10.81 2.86; O -1.74 4.44 1.69; C -1.47 5.39 2.59; C -1.69 6.72 2.51; C -2.57 7.44 1.57; O -2.19 8.81 1.50; C -3.97 7.38 2.19; F -4.44 6.10 2.22; F -4.90 8.13 1.50; F -3.99 7.85 3.45; C -1.00 4.83 3.93; F -0.27 5.72 4.64; F -0.27 3.71 3.81; F -2.09 4.51 4.69; O 6.78 11.53 1.32; C 7.68 11.08 2.25; C 8.93 11.56 2.35; C 9.21 12.85 1.65; O 10.55 12.95 1.13; C 9.06 13.94 2.70; F 7.78 14.02 3.14; F 9.40 15.16 2.19; F 9.85 13.76 3.79; C 7.10 10.12 3.25; F 6.48 9.06 2.65; F 6.16 10.74 4.00; F 8.04 9.63 4.08; O 3.93 3.98 0.96; C 3.72 5.28 1.59; C 4.81 5.55 2.58; C 6.06 6.00 2.43; O 6.67 6.43 1.30; C 7.02 5.88 3.61; F 7.80 6.95 3.76; F 6.38 5.66 4.78; F 7.84 4.80 3.40; C 2.43 5.15 2.38; F 2.08 6.31 2.96; F 1.37 4.79 1.56; F 2.49 4.21 3.35"}}, {"copies": 6, "per_nm²": 3.2, "mean_of_all_copies_eV": {"rev-vdW-DF2": 8.34, "r²SCAN+rVV10": 8.75, "optB88-vdW": 7.75, "RPBE": 11.8}, "in_rev-vdW-DF2": {"copies_by_their_bonds": {"C to 1 Cu; O to 1 Al; O to 2 Al": 4, "O to 1 Al": 2}, "bonds_to_the_slab_Å": {"C–Cu": "2.02 to 2.06", "O–Al": "1.77 to 1.95"}, "to_the_nearest_other_copy_Å": "2.54 to 2.59", "mean_bader_charge_e": -1.73, "work_function_eV": 5.63, "largest_move_of_a_slab_atom_Å": 0.3, "structure_Å": "O -1.67 8.89 1.38; C -1.82 9.60 2.51; C -2.59 10.70 2.61; C -3.57 11.12 1.59; O -4.21 9.92 0.94; C -4.66 11.85 2.37; F -5.78 12.05 1.58; F -5.09 11.16 3.45; F -4.25 13.05 2.81; C -1.13 9.02 3.73; F -0.14 8.16 3.38; F -1.97 8.33 4.54; F -0.61 10.00 4.51; O 1.53 10.18 1.54; C 1.70 10.48 2.81; C 2.18 9.66 3.78; C 2.69 8.34 3.53; O 2.92 7.84 2.43; C 3.03 7.52 4.80; F 2.16 7.77 5.81; F 4.28 7.85 5.23; F 3.01 6.20 4.56; C 1.29 11.90 3.15; F 2.21 12.76 2.61; F 0.10 12.20 2.57; F 1.21 12.15 4.46; O 8.51 2.36 1.38; C 8.35 3.06 2.51; C 7.59 4.17 2.61; C 6.60 4.59 1.59; O 5.96 3.39 0.94; C 5.51 5.32 2.37; F 4.40 5.52 1.58; F 5.08 4.63 3.45; F 5.92 6.52 2.81; C 9.04 2.49 3.73; F 10.03 1.63 3.38; F 8.20 1.80 4.54; F 9.56 3.47 4.51; O 3.97 1.19 1.50; C 3.75 1.94 2.58; C 2.87 2.95 2.63; C 1.95 3.28 1.54; O 1.29 2.04 0.98; C 0.94 4.25 2.12; F -0.17 4.34 1.33; F 0.53 3.94 3.36; F 1.46 5.51 2.21; C 4.56 1.57 3.81; F 5.88 1.61 3.54; F 4.27 0.32 4.23; F 4.32 2.40 4.85; O 11.70 3.65 1.54; C 11.87 3.95 2.81; C 12.35 3.13 3.78; C 12.86 1.81 3.53; O 13.10 1.31 2.43; C 13.20 0.99 4.80; F 12.34 1.23 5.81; F 14.45 1.32 5.23; F 13.19 -0.33 4.56; C 11.46 5.37 3.15; F 12.38 6.23 2.61; F 10.27 5.66 2.57; F 11.39 5.62 4.46; O 8.17 7.72 1.50; C 7.95 8.47 2.58; C 7.06 9.48 2.63; C 6.15 9.81 1.54; O 5.48 8.57 0.98; C 5.14 10.78 2.12; F 4.02 10.88 1.33; F 4.72 10.47 3.36; F 5.66 12.04 2.21; C 8.75 8.11 3.81; F 10.08 8.14 3.54; F 8.46 6.85 4.23; F 8.52 8.93 4.85"}}], "denser_layers": "With 7 copies PET-MAD's relaxations left no such layer: two copies came within bonding distance (16 starts); one of the slab's atoms left its site (10 starts); a copy broke up (6 starts). DFT didn't try that count. So the last row is where the search ended, and a real layer may saturate before or after it.", "lower_structures": ["In rev-vdW-DF2, with 6 in the cell, a start in which a copy broke up ended 5.27 eV a cell lower, so that layer is at best metastable."], "whether_the_methods_agree_on_further_copies": {"margin_eV": 0.05, "on_each_member's_sign": {"agree": 2, "disagree": 0}, "on_each_pair's_order": {"agree": 0, "disagree": 1}}, "doubts": ["Some of these results are doubtful; see the notes after them."], "notes_on_the_results": {"doubts": ["With 1, 4, 5 in the cell, atoms of the slab move by up to 1.1 Å, which the listed structures don't show. So those energies include a lifting of atoms or a rebuilding of the face, which wasn't searched for itself. They can lie several eV a cell above the lowest, so no further copy's energy is listed between such a row and the next."]}, "run_times": ["a search for a fragment's layers with the learned potential PET-MAD (208 atoms): 8,080 s on 16 vCPUs (Intel Xeon).", "anneals by molecular dynamics, and relaxations with a learned potential, and not DFT, 6 runs (110 to 180 atoms): 130 to 170 s each on one shared H100.", "relaxations with a learned potential, and not DFT, 6 runs (110 to 180 atoms): 2 to 6 s each on one shared H100.", "rev-vdW-DF2 relaxation of a slab in our DFT code, 27 runs (96 to 180 atoms): 122 to 1,929 s each on 16 vCPUs (AMD EPYC, Intel Xeon).", "rev-vdW-DF2 single point on a slab in our DFT code, with a search for lower electronic states, 8 runs (96 to 180 atoms): 40 to 649 s each on 16 vCPUs (AMD EPYC, Intel Xeon).", "r²SCAN+rVV10 single point on a slab in our DFT code, with a search for lower electronic states, 7 runs (96 to 180 atoms): 136 to 354 s each on 16 vCPUs (AMD EPYC, Intel Xeon).", "optB88-vdW single point on a slab in our DFT code, with a search for lower electronic states, 7 runs (96 to 180 atoms): 31 to 135 s each on 16 vCPUs (AMD EPYC, Intel Xeon).", "RPBE single point on a slab in our DFT code, with a search for lower electronic states, 7 runs (96 to 180 atoms): 27 to 120 s each on 16 vCPUs (AMD EPYC, Intel Xeon)."]}